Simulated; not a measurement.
{"material": "a (110) superlattice of perovskite SrTiO₃ and CaTiO₃, with 3 and 1 planes of cations in turn, stress-free", "wanted": "its permittivity, soft modes and gap, as a capacitor's dielectric", "series": ["a (110) superlattice of perovskite SrTiO₃ and another oxide, with 3 and 1 planes of cations in turn, stress-free: that oxide changes", "a (110) superlattice of perovskite SrTiO₃ and CaTiO₃, stress-free: the number of planes of each changes", "a (hkl) superlattice of perovskite SrTiO₃ and CaTiO₃, with 3 and 1 planes of cations in turn, stress-free: the layers' plane changes"], "method": "Plane-wave PAW DFT in VASP 6.6.1 (a patched build, r10), at 0 K and without spin, in a neutral periodic cell, Sr₁₂Ca₄Ti₁₆O₄₈. It has a cutoff of 600 eV, mostly the GW potentials, a correction for Pulay stress, and 4 k-points, moved a quarter of a step off Γ. The learned potential PET-MAD searched for distortions from 34 shaken starts, and PBEsol relaxed its lowest 3 minima and went on from the lowest. Each functional relaxed the atoms and the lattice itself, and went on downhill wherever a vibration at Γ was unstable, alone or with a strain, whose stiffness was taken from the learned potential. So only distortions with this cell's period were tried. Force constants are by central differences: along all 237 directions in PBEsol, and along the soft and polar ones (31 in r²SCAN+rVV10 and 34 in the LDA) in the others, with PBEsol's between the rest. Optical permittivities and Born charges are by perturbation theory, which VASP doesn't have for meta-GGAs. So each permittivity that is labelled r²SCAN+rVV10 has that functional's structure and forces, but PBEsol's optical part and Born charges on that structure. For fields of 1 MV/cm, the atoms are relaxed at fixed strain under the field's forces on their zero-field Born charges, with the symmetry that the field leaves. Gaps are on a finer mesh through Γ. A hybrid's is for the r²SCAN+rVV10 structure, as PBEsol's gap there plus the hybrid's change from it on a coarse mesh. The dielectric-dependent hybrid is PBE0 with its share of exact exchange set to 1 over PBEsol's mean optical permittivity there.", "definitions": "Permittivities are relative and at fixed strain, for one domain with classical ions at 0 K, and have no part from moving walls, hopping defects or carriers. a, b and c are the conventional axes of the ideal perovskite structure, as this cell deforms them. Where it shears them, values along a, b and c are along the three perpendicular directions that lie nearest to them. A mean is a third of the trace. A numerical range is for every force constant being 0.1 eV/Å² stiffer or softer, and a permittivity is given as over a value where a direction that carries a dipole is too flat to resolve. The permittivity between two fields is the change in electric displacement over the change in field, each applied to the relaxed cell. An axis's soft mode is the lowest transverse vibration that gives at least a tenth of the ions' permittivity along it, or else the one that gives most. Where several give about a tenth, a slight change in the forces can change which that is. A negative frequency is an imaginary one. A polar distortion is one that allows a polarisation which the ions on their ideal sites wouldn't, and may be only a dopant's off-centring. Shifts are from the nearest ideal sites, less the anions' mean shift. Their polarisation has no part from the electrons, and includes that of the atoms that move around a dopant or vacancy, which isn't ferroelectricity. Space groups hold within 0.012 Å, and coordinations are Hoppe's effective ones. A cell's framework is the bonds of the cations on Ti's sites, up to 1.3 times each one's mean length. The cell counts as its phase while it keeps most of the ideal framework's bonds, gains few others, and keeps roughly its shape, so it may be tilted, distorted, or rebuilt around a dopant.", "known_errors": ["Against measurements, where the first method is judged by marks that were set beforehand. In these checks alone, a cell with any polar distortion counts as having a 1/ε of 0, since none of the measured crystals is ferroelectric.", "1/ε of titanates and KTaO₃ at room temperature, in r²SCAN+rVV10, PBEsol and the LDA: 5 values are off by a mean 46%, 61% and 32%, or with signs −43%, −61% and −12% (mark 20%). That misses. Scored again afterwards, with each polar cell's own permittivity: 5 values are off by a mean 36%, 42% and 32%, or with signs −33%, −41% and −12%.", "1/ε of rutile, titanates and BaZrO₃ under 50 K, in r²SCAN+rVV10, PBEsol and the LDA: 6 values are off by a mean 32%, 49% and 31%, or with signs −27%, −49% and −2.7% (mark 20%). That misses.", "1/ε between undoped oxides or their axes, in r²SCAN+rVV10, PBEsol and the LDA: 20 changes are off by 23%, 24% and 26% of their mean size (mark 50%); the sign is right in 20, 20 and 20 of 20 (mark 80%). That passes. Scored again afterwards, with each polar cell's own permittivity: 20 changes are off by 24%, 26% and 26% of their mean size; the sign is right in 20, 19 and 20 of 20.", "Whether a crystal, alloy or strained film is ferroelectric when cold, in r²SCAN+rVV10, PBEsol and the LDA: it's right in 17, 15 and 17 of 19 (mark 80%). That passes.", "SrTiO₃'s permittivity between ±1 MV/cm at room temperature, from a fit that is probably extrapolated, and which of two directions in rutile a field lowers more, in r²SCAN+rVV10, PBEsol and the LDA: 1 value is off by 39%, 54% and 17%, or with signs 39%, 54% and 17% (mark 30%); the sign is right in 1, 1 and 1 of 1 (mark 100%). That misses.", "Undoped oxides' soft modes at room temperature, in r²SCAN+rVV10, PBEsol and the LDA: 11 values are off by a mean 17%, 27% and 15%, or with signs −14%, −27% and −9% (mark 15%). That misses.", "Undoped oxides' lattice constants at room temperature, in r²SCAN+rVV10, PBEsol and the LDA: 12 values are off by a mean 0.2%, 0.3% and 1.2%, or with signs −0.2%, −0.3% and −1.2% (mark 0.5%). That passes.", "Undoped oxides' optical permittivity, which for the first method is PBEsol's on its structure, in r²SCAN+rVV10, PBEsol and the LDA: 7 values are off by a mean 15%, 16% and 15%, or with signs 15%, 16% and 15% (mark 10%). That misses.", "Undoped oxides' gaps, mostly optical ones, in HSE06, the dielectric-dependent hybrid, r²SCAN+rVV10, PBEsol and the LDA: 18 values are off by a mean 8%, 6%, 29%, 42% and 40%, or with signs −2.6%, 3.0%, −29%, −42% and −40% (mark 10%); 11 changes are off by 38%, 20%, 38%, 48% and 43% of their mean size (mark 50%); the sign is right in 10, 11, 10, 9 and 10 of 11 (mark 80%). That passes.", "No superlattice has a check against measurements.", "Undoped SrTiO₃ is slightly ferroelectric here in r²SCAN+rVV10 and PBEsol, but not in the LDA, so a change that undoes this can raise its permittivity. The real crystal isn't polar even when cold, because of its ions' quantum motion, which is left out here.", "A ferroelectric cell's permittivity is that of one frozen domain. So a dopant or strain that makes it more polar can lower it here, and yet raise it at room temperature, by bringing the Curie point nearer. No such permittivity has a check against measurements.", "A finer k-mesh moved a soft mode's force constant by up to 0.1 eV/Å² in rutile, anatase and SrTiO₃, which is about 3% of a permittivity of 100, and 30% of one of 1,000. Equivalent axes can differ by as much. Four cases were repeated whole on finer meshes, which moved their gaps by under 1%.", "In the first 63 repeats in Quantum ESPRESSO, with other potentials, PBEsol's 1/ε differed by a median 3%. Soft crystals differed more: KTaO₃'s permittivity was about 330 here and 2,500 there, and BaO's 109 and 75.", "The learned potential slightly favours polar forms. Of the first 135 cells that were searched again from another seed, two ended lower, by 1 and 4 meV per formula unit. "], "doubts": ["Some of these results are doubtful; see the notes after them."], "static_permittivity_normal_to_the_layers": {"r²SCAN+rVV10": 474, "PBEsol": 580, "LDA": 272}, "static_permittivity_along_a_b_c": {"r²SCAN+rVV10": [424, 424, 92.6], "PBEsol": [500, 500, 74.9], "LDA": [249, 249, 105]}, "mean_static_permittivity": {"r²SCAN+rVV10": 314, "PBEsol": 360, "LDA": 201}, "principal_static_permittivities": {"r²SCAN+rVV10": [92.6, 374, 474], "PBEsol": [74.9, 426, 580], "LDA": [105, 227, 272]}, "optical_permittivity_along_a_b_c": {"PBEsol on the r²SCAN+rVV10 structure": [6.22, 6.22, 5.92], "PBEsol": [6.18, 6.18, 5.84], "LDA": [6.26, 6.26, 6.06]}, "normal to the layers": {"static_permittivity's_numerical_range": {"r²SCAN+rVV10": [395, 600], "PBEsol": [460, 790], "LDA": [243, 312]}, "permittivity_between_fields_of_±1_MV_per_cm": {"r²SCAN+rVV10": 223, "PBEsol": 229, "LDA": 185}, "polarisation_gained_in_each_field_uC_per_cm2": {"r²SCAN+rVV10": [19.69, 19.69], "PBEsol": [20.16, 20.16], "LDA": [16.31, 16.31]}, "energy_stored_in_each_field_J_per_cm3": {"r²SCAN+rVV10": [7.33, 7.33], "PBEsol": [7.12, 7.12], "LDA": [6.8, 6.8]}}, "soft_mode_along_a_b_c_per_cm": {"r²SCAN+rVV10": [65, 65, 70], "PBEsol": [58, 58, 74], "LDA": [76, 76, 73]}, "its_share_of_the_ions'_permittivity": {"r²SCAN+rVV10": [0.5, 0.5, 0.42], "PBEsol": [0.52, 0.52, 0.42], "LDA": [0.32, 0.32, 0.46]}, "the_cell's_lowest_and_highest_optical_vibration_per_cm": {"PBEsol": [58, 815]}, "gap_eV": {"r²SCAN+rVV10": 2.51, "PBEsol": 2.13, "LDA": 2.13, "HSE06": 3.65, "dielectric-dependent hybrid": 3.59}, "dielectric-dependent_hybrid's_share_of_exact_exchange": 0.163, "space_group": {"r²SCAN+rVV10": "Pnc2, with a polar distortion", "PBEsol": "Pnc2, with a polar distortion", "LDA": "Pnc2, with a polar distortion"}, "a_b_c_A": {"r²SCAN+rVV10": [3.87, 3.87, 3.903], "PBEsol": [3.861, 3.861, 3.905], "LDA": [3.828, 3.828, 3.858]}, "angles_deg": {"r²SCAN+rVV10": [90.0, 90.0, 90.0], "PBEsol": [90.0, 90.0, 90.0], "LDA": [90.0, 90.0, 90.0]}, "volume_per_formula_unit_A3": {"r²SCAN+rVV10": 58.45, "PBEsol": 58.23, "LDA": 56.52}, "mean_polar_shift_of_Ti_along_a_b_c_A": {"r²SCAN+rVV10": [0.0, 0.0, 0.097], "PBEsol": [0.0, 0.0, 0.111], "LDA": [0.0, 0.0, 0.081]}, "polarisation_of_the_ions'_shifts_by_formal_charges_uC_per_cm2": {"r²SCAN+rVV10": 15.9, "PBEsol": 18.5, "LDA": 14.1}, "mean_angle_at_the_anions_that_join_octahedra_deg": {"r²SCAN+rVV10": 165.4, "PBEsol": 164.2, "LDA": 163.8}, "what_explains_them_in_r²SCAN+rVV10": {"by_element": {"Sr": {"mean_bond_A": 2.702, "shortest_bond_A": 2.503, "coordination": 10.8, "largest_shift_A": 0.13, "mean_PBEsol_born_charge_along_a_b_c_e": [2.52, 2.52, 2.58]}, "Ca": {"mean_bond_A": 2.547, "shortest_bond_A": 2.385, "coordination": 8.3, "largest_shift_A": 0.34, "mean_PBEsol_born_charge_along_a_b_c_e": [2.53, 2.53, 2.56]}, "Ti": {"mean_bond_A": 1.947, "shortest_bond_A": 1.849, "coordination": 5.8, "largest_shift_A": 0.13, "mean_PBEsol_born_charge_along_a_b_c_e": [7.06, 7.06, 6.51]}, "O": {"largest_shift_A": 0.33, "mean_PBEsol_born_charge_along_a_b_c_e": [-3.19, -3.19, -3.03]}}, "framework's_bonds": {"ideal": 96, "lost": 0, "new": 0}, "valence_edge": {"over_the_mean_potential_at_the_oxygen_cores_eV": 122.08, "elements'_shares": {"O": 0.97}}, "conduction_edge": {"over_the_mean_potential_at_the_oxygen_cores_eV": 124.59, "elements'_shares": {"Ti": 0.94}}}, "changes": {"from": "perovskite SrTiO₃, stress-free", "1000 over the mean static permittivity": {"r²SCAN+rVV10": 1.7, "PBEsol": -0.3, "LDA": 3.5, "methods_agree_on_the_sign": "too close to tell"}, "the gap, in eV": {"r²SCAN+rVV10": 0.13, "PBEsol": 0.01, "LDA": 0.15, "HSE06": 0.16, "dielectric-dependent hybrid": 0.17, "methods_agree_on_the_sign": "too close to tell"}}, "r²SCAN+rVV10_structure": {"cell_A": [[0.0, 0.0, 7.805], [7.74, 7.74, 0.0], [-7.74, 7.74, 0.0]], "fractional_positions": {"Sr": "0.0113 0.9999 0.5007; 0.5113 0.9999 0.4993; 0.0006 0.2500 0.7500; 0.5069 0.2500 0.7500; 0.9925 0.0000 0.9989; 0.4925 0.0000 0.0011; 0.0069 0.2500 0.2500; 0.5006 0.2500 0.2500; 0.9925 0.5000 0.5011; 0.4925 0.5000 0.4989; 0.0113 0.5001 0.9993; 0.5113 0.5001 0.0007", "Ca": "0.0391 0.7500 0.7500; 0.5050 0.7500 0.7500; 0.0050 0.7500 0.2500; 0.5391 0.7500 0.2500", "Ti": "0.2602 0.9989 0.7493; 0.7551 0.9948 0.7504; 0.2551 0.9948 0.2496; 0.7602 0.9989 0.2507; 0.2542 0.2502 0.5002; 0.7542 0.2502 0.4998; 0.2602 0.5011 0.7507; 0.7551 0.5052 0.7496; 0.2542 0.2498 0.9998; 0.7542 0.2498 0.0002; 0.2551 0.5052 0.2504; 0.7602 0.5011 0.2493; 0.2602 0.7505 0.4959; 0.7602 0.7505 0.5041; 0.2602 0.7495 0.0041; 0.7602 0.7495 0.9959", "O": "0.9947 0.9732 0.7502; 0.4958 0.0172 0.7501; 0.2311 0.1134 0.8844; 0.7634 0.1329 0.8659; 0.9958 0.0172 0.2499; 0.4947 0.9732 0.2498; 0.9964 0.2502 0.4859; 0.2300 0.1338 0.6341; 0.2620 0.1141 0.3837; 0.4964 0.2502 0.5141; 0.7620 0.1141 0.6163; 0.7300 0.1338 0.3659; 0.9947 0.5268 0.7498; 0.2300 0.3662 0.8659; 0.2311 0.3866 0.6156; 0.4958 0.4828 0.7499; 0.7620 0.3859 0.8837; 0.7634 0.3671 0.6341; 0.2665 0.6143 0.8878; 0.7122 0.6371 0.8635; 0.9964 0.2498 0.0141; 0.2634 0.1329 0.1341; 0.4964 0.2498 0.9859; 0.7311 0.1134 0.1156; 0.9958 0.4828 0.2501; 0.2634 0.3671 0.3659; 0.2620 0.3859 0.1163; 0.4947 0.5268 0.2502; 0.7311 0.3866 0.3844; 0.7300 0.3662 0.1341; 0.9941 0.7500 0.5304; 0.2746 0.6407 0.6392; 0.2198 0.6146 0.3877; 0.4941 0.7500 0.4696; 0.7198 0.6146 0.6123; 0.7746 0.6407 0.3608; 0.2746 0.8593 0.8608; 0.2665 0.8857 0.6122; 0.7198 0.8854 0.8877; 0.7122 0.8629 0.6365; 0.9941 0.7500 0.9696; 0.2122 0.6371 0.1365; 0.4941 0.7500 0.0304; 0.7665 0.6143 0.1122; 0.2122 0.8629 0.3635; 0.2198 0.8854 0.1123; 0.7665 0.8857 0.3878; 0.7746 0.8593 0.1392"}}, "notes_on_the_results": {"doubts": ["In r²SCAN+rVV10 and PBEsol a vibration that carries a dipole is so soft that the static permittivity normal to the layers is uncertain by more than 20%.", "In r²SCAN+rVV10, PBEsol and the LDA the cell is polar, so its permittivity may be a frozen ferroelectric's, and far from that at room temperature."]}, "run_times": ["a search with the learned potential PET-MAD, 3 runs (20 to 80 atoms): 93 to 479 s each on 16 vCPUs (AMD EPYC, Intel Xeon).", "PBEsol relaxation in VASP, 4 runs (80 atoms): 1,165 to 1,573 s each on 32 vCPUs (AMD EPYC, Intel Xeon).", "PBEsol forces on displaced atoms in VASP, 16 runs (80 atoms): 2,035 to 4,042 s each on 32 vCPUs (AMD EPYC, Intel Xeon).", "r²SCAN+rVV10 relaxation in VASP, 2 runs (80 atoms): 1,718 to 4,004 s each on 32 vCPUs (AMD EPYC).", "perturbation theory in VASP, with no result as it ran out of memory: 8,661 s on 32 vCPUs (AMD EPYC).", "PBEsol permittivity and Born charges by perturbation theory in VASP, 2 runs (80 atoms): 9,522 to 14,245 s each on 32 vCPUs (AMD EPYC, Intel Xeon).", "r²SCAN+rVV10 forces on displaced atoms in VASP, 13 runs (80 atoms): 1,223 to 2,598 s each on 32 vCPUs (AMD EPYC, Intel Xeon).", "r²SCAN+rVV10 relaxation under constant forces in VASP, 2 runs (80 atoms): 4,869 to 5,642 s each on 32 vCPUs (AMD EPYC).", "r²SCAN+rVV10 levels on a fine mesh in VASP (80 atoms): 1,845 s on 32 vCPUs (AMD EPYC).", "PBEsol relaxation under constant forces in VASP, 2 runs (80 atoms): 1,491 to 1,800 s each on 32 vCPUs (AMD EPYC, Intel Xeon).", "PBEsol levels on a fine mesh in VASP, 2 runs (80 atoms): 1,176 to 1,365 s each on 32 vCPUs (Intel Xeon).", "LDA relaxation in VASP, 2 runs (80 atoms): 522 to 1,529 s each on 32 vCPUs (AMD EPYC, Intel Xeon).", "LDA forces on displaced atoms in VASP, 5 runs (80 atoms): 1,003 to 2,992 s each on 32 vCPUs (AMD EPYC).", "LDA permittivity and Born charges by perturbation theory in VASP (80 atoms): 10,914 s on 32 vCPUs (Intel Xeon).", "LDA relaxation under constant forces in VASP, 2 runs (80 atoms): 672 to 1,700 s each on 32 vCPUs (AMD EPYC, Intel Xeon).", "LDA levels on a fine mesh in VASP (80 atoms): 1,199 s on 32 vCPUs (Intel Xeon).", "HSE06 single point in VASP, 3 runs (20 to 80 atoms): 371 to 1,882 s each on 32 vCPUs (AMD EPYC, Intel Xeon).", "dielectric-dependent hybrid single point in VASP (80 atoms): 4,155 s on 32 vCPUs (AMD EPYC).", "PBEsol relaxation in VASP, 4 runs (20 atoms): 103 to 316 s each on 16 vCPUs (AMD EPYC, Intel Xeon).", "PBEsol forces on displaced atoms in VASP, 4 runs (20 atoms): 582 to 1,289 s each on 16 vCPUs (AMD EPYC).", "r²SCAN+rVV10 relaxation in VASP, 3 runs (20 atoms): 293 to 1,237 s each on 16 vCPUs (AMD EPYC).", "PBEsol permittivity and Born charges by perturbation theory in VASP, 2 runs (20 atoms): 872 to 1,308 s each on 16 vCPUs (AMD EPYC).", "r²SCAN+rVV10 forces on displaced atoms in VASP, 6 runs (20 atoms): 498 to 1,066 s each on 16 vCPUs (AMD EPYC, Intel Xeon).", "LDA relaxation in VASP, 2 runs (20 atoms): 141 to 856 s each on 16 vCPUs (AMD EPYC).", "LDA forces on displaced atoms in VASP, 4 runs (20 atoms): 135 to 623 s each on 16 vCPUs (AMD EPYC).", "PBEsol levels on a fine mesh in VASP, 2 runs (20 atoms): 107 to 176 s each on 16 vCPUs (AMD EPYC, Intel Xeon)."]}